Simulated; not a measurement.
{"fragment": "SiHN(C(CH3)(NCH3))(CH3)", "formula": "SiC4H10N2", "face": "MnP-type RhSi(011)", "about": "Part of a network of reactions for the thermal atomic layer deposition of RhSi on itself. The slab was cut from the crystal at rev-vdW-DF2's lattice (a = 5.570, b = 3.107, c = 6.393 Å), and is 7.0 Å thick, with its lowest 50% of atoms held and Si outermost. In rev-vdW-DF2 it had the lowest surface energy of 38 endings of 9 low-index faces that aren't polar, each in its smallest cell, at chemical potentials midway between those of the film's equilibria with its two neighbouring solids. In rev-vdW-DF2's tests of this slab with Cl, CO and an adatom, a finer k-mesh than the energies' moved an energy of adsorption by up to 0.02 eV (1.2%), and more held layers by 0.05 eV (3.8%), where the percentages are of those energies' mean size. The film is taken to be this form of the crystal, though it may grow in another, or be amorphous.", "method": "Plane-wave PAW DFT. rev-vdW-DF2 made the structures and vibrations, from starts that learned potentials proposed, and r²SCAN+rVV10, optB88-vdW and RPBE are single points on those structures. optB88-vdW is close kin to rev-vdW-DF2, so their agreement shows little, and RPBE has no dispersion, so it binds large fragments too weakly. A star marks what is adsorbed. Each fragment is alone in its cell on a clean face, where a film that grows is crowded and rough. Energies are electronic, with no zero-point energy unless they say so. The slab is Rh48Si48, with its lowest 48 atoms held, in a cell of 1.58 nm² by 25 Å, with a dipole correction. Its k-mesh is 2×2 shifted for structures and 2×2 shifted for energies, which are extrapolated from a Gaussian smearing of 0.2 eV. Each energy had a search for lower electronic states. rev-vdW-DF2's also tested for a magnet, and the other methods have spin only where it found one. Free molecules and solids were relaxed in rev-vdW-DF2 too, in cells and meshes of their own, and each method has one cutoff for them and the slab. Atoms count as bonded within 1.22 times the sum of their covalent radii plus 0.1 Å, and hollows of different stacking aren't told apart. Wavenumbers are with the slab held still, so by the reduced mass the stretch of a bond to one of its atoms is too low, by up to about half where that atom is much the lighter.", "search": "The learned potential PET-MAD relaxed 112 starts, which were made by docking it at random sites. It then tried 96 changes to the lowest. Another learned potential relaxed 144 more starts. DFT relaxed 5 of the proposed structures.", "known_errors": ["Against 9 binding energies of H, O and small molecules on Ru, Rh and Ir, derived from measurements, the mean absolute error was 0.33 eV (29% of the mean size) in rev-vdW-DF2, 0.49 (43%) in r²SCAN+rVV10, 0.33 (29%) in optB88-vdW and 0.29 (25%) in RPBE. In rev-vdW-DF2, all of them were too strong. RPBE's error is mostly that of NH₃ and two alkanes, which it binds too weakly or not at all. In rev-vdW-DF2, 7 differences between them of over 0.2 eV (0.61 on average) were 25% off, and 100% had the right sign. So rev-vdW-DF2 missed our pass mark (0.2 eV and 25%, with differences under 50% off and 85% right in sign). Trends between faces are barely tested. No measured case had a halogen, a precursor or a large ligand, or was on Mo or a compound.", "A random 75 early fragments were searched again, about three times as hard and from another seed. In rev-vdW-DF2 that found a state over 0.1 eV lower (3% of a mean formation energy) in 6 of them, by at most 0.8 eV. The larger ones among them had had about 50 to 65 starts on PET-MAD, where later ones have 112."], "first_starts_that_became_something_else_on_PET-MAD": {"SiN(C(CH3)(NCH3))(CH3)* + H*": 6, "[CH3][N]1[SiH]2[N]([CH3])[C]12[CH3]*": 4, "CH3CNCH3* + SiNCH3* + H*": 2, "CH3CNCH3* + SiHNCH3*": 2, "others": 2}, "formation_energy_eV": {"reaction": "4 CH4(g) + 2 NH3(g) + SiH4(g) → SiHN(C(CH3)(NCH3))(CH3)* + 8 H2(g)", "rev-vdW-DF2": 1.62, "r²SCAN+rVV10": 1.99, "optB88-vdW": 1.58, "RPBE": 3.91, "range": "2.33 eV, 102% of their mean size (0.41 eV without RPBE)", "signs": "agree"}, "in_rev-vdW-DF2": {"bonded": "N to 1 Si; Si to 2 Rh", "bonds_to_the_slab_Å": {"N5–Si(s)": [1.86], "Si16–Rh(s)": [2.29, 2.34]}, "own_bonds_Å": {"C1–N5": 1.47, "N5–C6": 1.34, "C6–C7": 1.5, "C6–N11": 1.34, "N11–C12": 1.47, "N11–Si16": 1.84, "Si16–H17": 1.5}, "bader_charge_e": 0.34, "bader_charges_e": {"C1": 0.31, "N5": -1.38, "C6": 1.04, "C7": 0.02, "N11": -1.4, "C12": 0.32, "Si16": 1.82}, "work_function_eV": {"clean": 4.84, "with_it": 3.62}, "d_band_centre_of_the_bonded_atoms_when_clean_eV": -2.07, "largest_move_of_a_slab_atom_Å": 0.23, "poses_and_their_eV_above_it_on_the_structures_mesh": [["N to 1 Si; Si to 2 Rh", 0.0], ["N to 1 Si; Si to 2 Rh", 0.02], ["N to 1 Si; Si to 2 Rh and 2 Si", 0.03], ["N to 1 Si; Si to 3 Rh and 1 Si", 0.27], ["N to 1 Si; Si to 2 Rh and 1 Si", 0.32]], "structure_Å": "C1 0.00 0.00 2.65; H2 0.34 0.27 3.67; H3 -0.55 -0.96 2.67; H4 0.88 -0.15 2.02; N5 -0.80 1.09 2.07; C6 -1.73 1.69 2.83; C7 -2.25 1.01 4.07; H8 -3.35 1.01 4.06; H9 -1.93 1.53 4.98; H10 -1.91 -0.03 4.13; N11 -2.23 2.88 2.50; C12 -3.35 3.43 3.28; H13 -3.12 3.46 4.36; H14 -4.27 2.86 3.10; H15 -3.53 4.46 2.94; Si16 -1.60 4.08 1.26; H17 -1.16 5.14 2.23; Si(s) -0.67 1.23 0.22; Rh(s) -0.45 3.51 -0.64; Rh(s) -3.07 4.52 -0.50"}, "run_times": ["a search for a fragment's poses with the learned potential PET-MAD (113 atoms): 1,210 s on 16 vCPUs (AMD EPYC).", "relaxations with a learned potential, and not DFT (113 atoms): 37 s on one shared H100.", "rev-vdW-DF2 relaxation of a slab, 6 runs (96 to 113 atoms): 34 to 813 s each on 16 vCPUs (AMD EPYC, Intel Xeon).", "rev-vdW-DF2 single point on a slab, with a search for lower electronic states, 3 runs (96 to 113 atoms): 30 to 911 s each on 16 vCPUs (AMD EPYC, Intel Xeon).", "r²SCAN+rVV10 single point on a slab, with a search for lower electronic states, 2 runs (96 to 113 atoms): 138 to 187 s each on 16 vCPUs (AMD EPYC).", "optB88-vdW single point on a slab, with a search for lower electronic states, 2 runs (96 to 113 atoms): 26 to 226 s each on 16 vCPUs (AMD EPYC, Intel Xeon).", "RPBE single point on a slab, with a search for lower electronic states, 2 runs (96 to 113 atoms): 19 to 49 s each on 16 vCPUs (AMD EPYC, Intel Xeon).", "rev-vdW-DF2 force constants of an adsorbate by finite differences in the DFT code, 3 runs (113 atoms): 698 to 2,095 s each on 16 vCPUs (AMD EPYC, Intel Xeon)."]}